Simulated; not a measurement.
{"formula": "Sr2Au4In2Ga", "space_group": "I4/mmm", "property": "relaxed structure and formation energy", "method": {"name": "r²SCAN", "program": "dft", "known_error": "On alloys and other crystals with few anions or none in our tests, it missed measured formation enthalpies by 0.05 eV per atom and volumes by 1.5% on average. Its competing phases and elements may have used any of our builds. Put on one zero, their energies agreed within 0.13 meV per atom in nine of ten, but about one magnetic run in fifty ended in another state."}, "notes": ["A learned potential took the relaxation's first steps, and DFT finished it. No distortion of lower symmetry was looked for, except any that an order of spins or orbitals brings, so the crystal may be unstable against one.", "The values with spin–orbit coupling rest on a further run, with no atom moved. All the others leave it out.", "The hull is built from a list of measured and predicted phases of these elements, in the same method. Most of those were relaxed by a learned potential and then loosely by DFT, which in a few left the potential's cell as it was.", "In our tests the cohesive energies of 22 transition metals missed by 0.4 eV per atom on average, and a compound carries its elements' errors in proportion.", "The states at the Fermi level are averaged over about 0.1 eV.", "The formation energy is relative to fcc Sr (ferromagnetic in r²SCAN, unlike the real metal; the moments lower that metal by about 8 meV per Sr atom), fcc Au, tetragonal In and α-Ga.", "Our list of phases has no other structure of this formula, so none was compared."], "structure": {"cell": {"a": 6.99, "c": 8.902}, "sites": [["Sr", "4d", 0, 0.5, 0.25], ["Au", "8h", 0.2589, 0.2589, 0], ["In", "4e", 0, 0, 0.3206], ["Ga", "2a", 0, 0, 0]], "relaxed_in": "r²SCAN", "before_relaxation": {"source": "a calculated one from the Alexandria database", "space_group": "I4/mmm", "cell": {"a": 7.052, "c": 9.026}, "sites": [["Sr", "4d", 0, 0.5, 0.25], ["Au", "8h", 0.2595, 0.2595, 0], ["In", "4e", 0, 0, 0.3182], ["Ga", "2a", 0, 0, 0]]}}, "values": {"formation_energy_eV_per_atom": -0.539, "energy_above_hull_meV_per_atom": 127, "cohesive_energy_eV_per_atom": 3.31, "band_gap_eV": 0.0, "states_at_fermi_level_per_eV_per_atom": 0.35, "unenhanced_sommerfeld_coefficient_mJ_per_K2_per_mol_of_atoms": 0.81, "density_g_per_cm3": 9.64, "volume_Å3_per_atom": 24.16, "magnetic_order": "none", "formation_energy_with_spin_orbit_eV_per_atom": -0.535, "band_gap_with_spin_orbit_eV": 0.0, "states_at_fermi_level_with_spin_orbit_per_eV_per_atom": 0.34, "dimensions_of_bonding": 3, "is_polar": false, "nearest_neighbours_Å": {"Au–Ga": 2.56, "In–Ga": 2.85, "Sr–Au": 3.33}, "neighbours": {"Sr": "8 Au at 3.33 Å and 4 In at 3.55 Å [distorted cuboctahedron]", "Au": "1 Ga at 2.56 Å, 2 In at 2.87 Å and 4 Sr at 3.33 Å", "In": "1 Ga at 2.85 Å, 4 Au at 2.87 Å, 1 In at 3.19 Å and 4 Sr at 3.55 Å", "Ga": "4 Au at 2.56 Å and 2 In at 2.85 Å"}, "shortest_distances_of_other_pairs_Å": {"Au–Au": 3.37}, "lowest_mixture_of_other_formulas": [{"formula": "SrAu2In2", "space_group": "Pnma", "share_of_atoms": 0.556, "formation_energy_eV_per_atom": -0.641, "structure_is_from": "the Materials Project"}, {"formula": "SrAu2Ga2", "space_group": "P4/nmm", "share_of_atoms": 0.278, "formation_energy_eV_per_atom": -0.64, "structure_is_from": "the Materials Project"}, {"formula": "SrAu2", "space_group": "Imma", "share_of_atoms": 0.167, "formation_energy_eV_per_atom": -0.793, "structure_is_from": "the Materials Project"}], "energy_above_that_mixture_meV_per_atom": 127}, "notes_on_the_results": {"notes": ["No lower state came from starting with parallel spins."]}, "run_times": {"relaxation_and_ground_state": ["The learned potential PET-MAD, first guess at the structure, which DFT may not use (9 atoms): 14 s on 4 vCPUs (AMD EPYC).", "r²SCAN single point, 5 runs (9 atoms): from 7 s (144 k-points, light settings) to 17 s (432 k-points) on 4 vCPUs (AMD EPYC), summing to 57 s.", "r²SCAN relaxation (9 atoms, 192 k-points, 5 steps): 16 s on 4 vCPUs (AMD EPYC).", "r²SCAN relaxation (9 atoms, 432 k-points, 4 steps): 12 s on 16 vCPUs (AMD EPYC).", "r²SCAN single point with band energies (9 atoms, 192 k-points, bands at 106 k-points): 10 s on 16 vCPUs (AMD EPYC).", "r²SCAN single point with density of states (9 atoms, 5×5×5 k-mesh, 10×10×10 k-mesh for the density of states): 23 s on 4 vCPUs (AMD EPYC).", "r²SCAN+SOC single point with density of states (9 atoms, 5×5×5 k-mesh, 10×10×10 k-mesh for the density of states): 21 s on 16 vCPUs (AMD EPYC).", "Together these used 19 vCPU-minutes."]}}